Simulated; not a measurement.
{"material": "amorphous SiO₂/largely crystalline HfO₂ with an oxide layer of 75% Ac and 25% Pb", "family": "dipole layers between amorphous silica and largely crystalline hafnia", "design": {"dopant": "Pb", "codopant": "Ac", "share": 75}, "added_cations_1e14_per_cm2": {"Ac": 5.44, "Pb": 1.81}, "method": "Learned potentials made this structure. NEP89 quenched the two films, and PET-MAD relaxed them, and then, with every mass set to 25 u, melted the middle of the stack at 5000 K, held it at 3200 K for 4.5 ps, cooled it to 1400 K in 9 ps and then to 100 K, and relaxed it. r²SCAN at 500 eV (PAW, Γ point, dipole correction) then relaxed it for up to 12 steps, towards 0.12 eV/Å. Atoms tagged 0 stayed where the potentials put them, and those tagged 2 moved as one body. The undoped stacks' and crystalline oxides' values were calculated beforehand in the DFT code, with the same PAW files. A threshold shift is the vacuum step of a blank, which is the same stack with a layer of HfO₂, less this stack's.", "check_against_measurements": "This method missed its check: for six elements, differences between mean shifts were 0.32 V off, where 0.25 was allowed and predicting no change gives 0.44. That supports a large change's direction, and not its size. The other quantities are unchecked. No measured shift was compared for Ac. No measured shift was compared for Pb.", "limits": "There is no silicon channel, gate metal or fixed charge, and the layer was put at the interface by hand. The potentials have no explicit long-range electrostatics. PET-MAD's energies favour large dipoles more than r²SCAN's do, so it probably exaggerates differences between layers. The slab's free faces can set its gap. The melt's height is fixed by an assumed volume for each oxide, which the added thickness mostly repeats.", "note": "This is one small glass. Its step scatters from glass to glass by 0.6 to 1.2 V, depending on the layer, so only the mean of many is a prediction. A state's shares are as the DFT code divides it among the atoms, and another division would give other shares.", "zero_of_the_shifts": "The blank only adds HfO₂ to HfO₂, which should shift nothing, yet its vacuum step lies 0.26 ± 0.05 V from that of the stack with no layer, for an unknown cause. So the zero of these shifts is unsure by about that much, and those from the blank were mostly more negative than the measured ones.", "threshold_shift_of_all_cells_V": {"mean": -0.815, "standard_error": 0.072, "cells": 127, "mean_from_the_stack_with_no_layer": -0.549}, "r2SCAN": {"vacuum_step_hafnia_less_silica_eV": -1.383, "slab_gap_eV": 3.76, "highest_filled_state_shares": {"O": 0.93, "Si": 0.01, "Hf": 0.03, "Ac": 0.04, "Pb": 0.0}, "lowest_empty_state_shares": {"O": 0.4, "Si": 0.02, "Hf": 0.03, "Ac": 0.02, "Pb": 0.53}, "threshold_shift_V": 0.017, "largest_force_left_eV_per_angstrom": 0.102, "dopants": {"Ac": {"effective_coordination_number": 6.43, "oxygen_bond_angstrom": 2.584, "share_of_its_oxygens_on_Si": 0.31, "share_of_its_oxygens_on_Hf": 0.74}, "Pb": {"effective_coordination_number": 2.75, "oxygen_bond_angstrom": 2.305, "share_of_its_oxygens_on_Si": 0.83, "share_of_its_oxygens_on_Hf": 0.33}}, "Si_O_Si_bridges": 42, "oxygens_on_one_Si": 12, "O_O_bonds": 0}, "structure_from_the_learned_potentials": {"cell_angstrom": [10.5, 10.5, 30.0], "elements": "O O O O O Si Si O Si Si Si Si O O O O O O Si O O O Si O Si Si O Si Si O O O O O O Si O O O O Si O O O O Si Si Si O O O Si Si Si O O O O O O O Si O O O Si O O Si Si O O Hf O O O Hf Hf O O O O Hf O O Hf O O Hf O Hf O O O Hf O O O O O Hf Hf O O O O O O O Hf O O O O O O O Hf Hf Hf Hf O O O O O Hf O O Hf Hf O O Hf Hf O O Hf Hf O Hf Hf O O Ac O Pb Ac O O Ac O Ac O Ac O Pb O Ac O O O O", "tags": "0001110111010010110000111011001110100011000101001010110000100111100011111221121121211121112222111222211222222112111211222111222222121121121112211111111111111111111", "positions_angstrom": [[0.65, 7.372, 8.778], [7.923, 1.244, 9.007], [8.606, 9.774, 5.994], [4.057, 4.981, 17.544], [2.976, 9.877, 10.747], [7.971, 6.65, 10.108], [7.054, 9.508, 6.436], [6.856, 6.735, 11.246], [8.016, 2.814, 9.34], [0.433, 5.31, 15.196], [3.577, 5.791, 7.369], [3.667, 8.687, 11.601], [9.646, 9.429, 8.301], [1.666, 3.479, 5.442], [8.891, 7.979, 10.29], [0.365, 2.667, 7.54], [2.275, 5.542, 11.385], [1.208, 5.579, 13.756], [6.63, 6.561, 7.172], [2.725, 1.775, 7.063], [2.504, 6.864, 6.769], [7.392, 6.573, 8.616], [2.972, 2.331, 14.251], [1.085, 0.994, 11.8], [5.541, 3.582, 11.316], [6.426, 0.661, 8.744], [5.75, 0.379, 10.139], [9.441, 4.195, 11.277], [10.016, 9.482, 6.733], [9.395, 3.806, 5.669], [9.288, 2.904, 10.334], [9.08, 5.477, 10.404], [5.081, 9.512, 12.093], [0.58, 0.2, 6.55], [4.946, 2.112, 11.758], [1.262, 1.297, 7.553], [8.175, 3.65, 7.982], [7.003, 2.709, 5.742], [6.75, 3.343, 10.241], [5.976, 4.302, 12.724], [0.353, 3.848, 6.393], [1.536, 0.612, 8.982], [5.041, 6.431, 7.46], [3.767, 0.937, 14.006], [3.737, 4.37, 6.623], [7.329, 4.644, 13.568], [5.783, 1.675, 6.052], [3.136, 2.977, 6.058], [0.888, 9.482, 17.074], [4.432, 2.27, 5.325], [2.928, 8.316, 12.966], [7.929, 3.869, 6.395], [3.455, 5.798, 10.32], [1.512, 0.081, 10.556], [6.676, 9.743, 8.009], [6.801, 7.912, 6.267], [5.627, 1.62, 7.686], [6.175, 0.134, 5.61], [7.527, 6.181, 14.078], [0.434, 5.36, 7.01], [0.163, 8.031, 6.316], [10.205, 8.502, 9.483], [0.476, 9.316, 10.606], [8.507, 4.067, 12.593], [3.93, 7.347, 10.641], [0.928, 6.899, 7.223], [2.892, 5.455, 8.8], [7.207, 5.324, 6.285], [5.649, 0.591, 11.734], [1.695, 4.634, 12.55], [4.545, 4.627, 10.606], [2.667, 3.442, 13.071], [8.566, 3.362, 16.634], [1.436, 0.113, 22.662], [10.18, 8.218, 24.672], [10.237, 1.05, 21.014], [9.555, 10.199, 16.565], [3.183, 1.529, 23.146], [8.472, 8.601, 16.833], [7.289, 3.721, 14.881], [6.685, 0.16, 24.617], [3.511, 8.811, 16.929], [10.181, 6.778, 23.149], [0.628, 9.177, 19.786], [2.903, 4.187, 20.054], [1.239, 5.525, 20.535], [4.932, 7.892, 22.859], [3.224, 9.46, 19.842], [2.029, 8.506, 18.449], [3.211, 1.532, 21.114], [4.933, 9.366, 24.247], [8.444, 5.364, 22.663], [3.182, 0.16, 24.619], [8.429, 7.89, 22.861], [1.713, 0.254, 20.556], [4.942, 7.482, 18.949], [8.124, 2.956, 19.089], [6.679, 8.218, 24.675], [4.932, 2.644, 22.855], [6.684, 5.409, 24.618], [4.933, 4.115, 24.246], [8.111, 6.786, 16.048], [10.298, 10.064, 14.663], [10.185, 5.409, 24.622], [3.183, 5.411, 24.62], [3.183, 8.22, 24.673], [8.444, 0.112, 22.663], [1.435, 5.363, 22.663], [10.185, 0.158, 24.62], [5.454, 8.783, 17.446], [10.137, 6.692, 20.972], [8.433, 2.641, 22.86], [6.437, 1.748, 20.851], [1.398, 1.405, 18.997], [4.725, 2.019, 18.784], [1.432, 7.891, 22.862], [8.209, 5.335, 17.38], [4.136, 5.663, 19.369], [3.181, 6.78, 23.148], [6.68, 6.78, 23.149], [1.433, 9.365, 24.248], [1.905, 6.552, 18.878], [6.747, 2.585, 17.089], [3.416, 6.874, 21.028], [4.937, 0.117, 22.662], [10.184, 2.968, 24.67], [8.433, 9.364, 24.248], [6.681, 2.97, 24.672], [1.435, 2.641, 22.859], [1.435, 4.114, 24.247], [9.983, 2.206, 19.319], [3.185, 2.969, 24.672], [8.824, 0.473, 18.54], [4.73, 2.79, 20.576], [6.682, 1.531, 23.147], [1.691, 5.016, 16.183], [9.915, 4.042, 15.094], [8.436, 4.115, 24.247], [5.005, 8.5, 20.692], [6.68, 7.349, 21.035], [6.665, 1.332, 18.66], [10.184, 1.528, 23.146], [4.934, 5.365, 22.661], [6.104, 0.09, 16.978], [8.041, 5.144, 20.104], [6.91, 0.699, 12.734], [3.87, 5.548, 15.468], [6.056, 1.559, 15.05], [10.463, 4.088, 20.073], [5.656, 4.566, 20.039], [2.426, 3.042, 17.496], [6.229, 9.68, 19.47], [2.152, 9.584, 14.773], [10.085, 6.651, 15.527], [10.03, 1.696, 13.527], [8.7, 1.403, 15.689], [7.268, 8.265, 12.7], [3.906, 3.123, 15.353], [8.79, 9.321, 20.488], [1.579, 1.844, 14.943], [0.389, 3.919, 11.92], [6.154, 7.456, 16.213], [10.351, 2.859, 17.461]]}, "structure_after_r2SCAN": {"cell_angstrom": [10.5, 10.5, 30.0], "elements": "O O O O O Si Si O Si Si Si Si O O O O O O Si O O O Si O Si Si O Si Si O O O O O O Si O O O O Si O O O O Si Si Si O O O Si Si Si O O O O O O O Si O O O Si O O Si Si O O Hf O O O Hf Hf O O O O Hf O O Hf O O Hf O Hf O O O Hf O O O O O Hf Hf O O O O O O O Hf O O O O O O O Hf Hf Hf Hf O O O O O Hf O O Hf Hf O O Hf Hf O O Hf Hf O Hf Hf O O Ac O Pb Ac O O Ac O Ac O Ac O Pb O Ac O O O O", "tags": "0001110111010010110000111011001110100011000101001010110000100111100011111221121121211121112222111222211222222112111211222111222222121121121112211111111111111111111", "positions_angstrom": [[0.65, 7.372, 8.778], [7.923, 1.244, 9.007], [8.606, 9.774, 5.994], [4.039, 4.906, 17.419], [3.023, 9.828, 10.658], [7.991, 6.648, 10.098], [7.054, 9.508, 6.436], [6.907, 6.707, 11.259], [8.016, 2.81, 9.335], [0.416, 5.266, 15.104], [3.577, 5.791, 7.369], [3.729, 8.651, 11.523], [9.646, 9.429, 8.301], [1.666, 3.479, 5.442], [8.902, 7.982, 10.28], [0.365, 2.667, 7.54], [2.334, 5.57, 11.38], [1.138, 5.561, 13.647], [6.63, 6.561, 7.172], [2.725, 1.775, 7.063], [2.504, 6.864, 6.769], [7.392, 6.573, 8.616], [2.952, 2.239, 14.132], [1.176, 0.95, 11.799], [5.551, 3.572, 11.288], [6.426, 0.661, 8.744], [5.69, 0.401, 10.097], [9.477, 4.214, 11.205], [10.016, 9.482, 6.733], [9.395, 3.806, 5.669], [9.289, 2.888, 10.313], [9.116, 5.475, 10.306], [5.137, 9.476, 12.019], [0.58, 0.2, 6.55], [4.981, 2.104, 11.755], [1.262, 1.297, 7.553], [8.175, 3.65, 7.982], [7.003, 2.709, 5.742], [6.751, 3.339, 10.212], [5.998, 4.314, 12.669], [0.353, 3.848, 6.393], [1.536, 0.612, 8.982], [5.041, 6.431, 7.46], [3.757, 0.857, 13.845], [3.737, 4.37, 6.623], [7.356, 4.656, 13.501], [5.783, 1.675, 6.052], [3.136, 2.977, 6.058], [0.848, 9.452, 16.947], [4.432, 2.27, 5.325], [3.001, 8.237, 12.872], [7.929, 3.869, 6.395], [3.494, 5.794, 10.3], [1.567, 0.053, 10.54], [6.676, 9.743, 8.009], [6.801, 7.912, 6.267], [5.627, 1.62, 7.686], [6.175, 0.134, 5.61], [7.549, 6.185, 14.02], [0.434, 5.36, 7.01], [0.163, 8.031, 6.316], [10.214, 8.505, 9.485], [0.509, 9.306, 10.595], [8.552, 4.123, 12.525], [4.017, 7.33, 10.548], [0.928, 6.899, 7.223], [2.892, 5.455, 8.8], [7.207, 5.324, 6.285], [5.662, 0.569, 11.696], [1.704, 4.62, 12.481], [4.557, 4.595, 10.555], [2.645, 3.408, 13.005], [8.544, 3.3, 16.544], [1.385, 0.0, 22.524], [10.13, 8.106, 24.534], [10.196, 0.953, 20.898], [9.519, 10.142, 16.462], [3.133, 1.417, 23.008], [8.486, 8.515, 16.821], [7.304, 3.707, 14.792], [6.634, 0.047, 24.479], [3.46, 8.722, 16.798], [10.131, 6.666, 23.011], [0.576, 9.079, 19.628], [2.848, 4.091, 19.932], [1.185, 5.41, 20.393], [4.881, 7.78, 22.72], [3.167, 9.35, 19.702], [1.968, 8.412, 18.299], [3.152, 1.424, 20.984], [4.882, 9.253, 24.109], [8.393, 5.252, 22.525], [3.132, 0.048, 24.48], [8.379, 7.778, 22.723], [1.651, 0.149, 20.411], [4.879, 7.382, 18.81], [8.082, 2.859, 18.966], [6.628, 8.106, 24.537], [4.882, 2.531, 22.717], [6.633, 5.296, 24.48], [4.882, 4.003, 24.108], [8.118, 6.74, 15.999], [10.178, 9.981, 14.547], [10.135, 5.297, 24.484], [3.132, 5.298, 24.482], [3.133, 8.108, 24.535], [8.393, 0.0, 22.525], [1.384, 5.25, 22.525], [10.134, 0.046, 24.482], [5.397, 8.707, 17.329], [10.092, 6.595, 20.848], [8.382, 2.529, 22.722], [6.381, 1.643, 20.722], [1.348, 1.311, 18.879], [4.678, 1.913, 18.659], [1.381, 7.778, 22.724], [8.206, 5.279, 17.308], [4.091, 5.555, 19.241], [3.13, 6.668, 23.009], [6.63, 6.667, 23.011], [1.382, 9.253, 24.11], [1.838, 6.467, 18.764], [6.714, 2.532, 16.984], [3.377, 6.776, 20.907], [4.887, 0.004, 22.524], [10.134, 2.856, 24.532], [8.382, 9.252, 24.11], [6.63, 2.857, 24.533], [1.385, 2.529, 22.72], [1.384, 4.002, 24.109], [9.929, 2.099, 19.203], [3.134, 2.856, 24.534], [8.763, 0.392, 18.429], [4.673, 2.68, 20.438], [6.631, 1.419, 23.009], [1.698, 4.976, 16.051], [9.909, 3.991, 15.005], [8.385, 4.002, 24.109], [4.938, 8.397, 20.549], [6.635, 7.269, 20.898], [6.623, 1.248, 18.521], [10.133, 1.415, 23.008], [4.883, 5.253, 22.523], [6.065, 0.005, 16.838], [8.01, 5.069, 19.946], [6.972, 0.662, 12.628], [3.888, 5.436, 15.336], [6.032, 1.534, 14.928], [10.412, 3.977, 19.959], [5.594, 4.457, 19.916], [2.382, 2.945, 17.359], [6.173, 9.575, 19.333], [2.078, 9.53, 14.63], [10.077, 6.597, 15.472], [9.964, 1.674, 13.438], [8.68, 1.373, 15.6], [7.304, 8.256, 12.704], [3.898, 3.023, 15.232], [8.709, 9.18, 20.33], [1.579, 1.75, 14.861], [0.437, 3.91, 11.781], [6.144, 7.382, 16.129], [10.321, 2.778, 17.363]]}, "run_times": ["melt and quench of 2 cells with the learned potential PET-MAD, 64 runs (163 atoms): 2,033 to 6,212 s each on 4 vCPUs (AMD EPYC, Intel Xeon).", "r²SCAN relaxation, 128 runs (163 atoms): 341 to 1,994 s each on 16 vCPUs (AMD EPYC, Intel Xeon).", "HSE06 single point, 4 runs (163 atoms): 802 to 1,280 s each on 16 vCPUs (AMD EPYC, Intel Xeon)."]}